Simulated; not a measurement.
{"formula": "Al2Si2O7", "space_group": "C2/c", "property": "point defect", "of": {"defect": "interstitial O"}, "method": {"name": "HSE06 supercell at one k-point, with the atoms held where r²SCAN left them after a search in PBEsol, and corrected for its size, with a higher spin's energy counted from its closed shell's by a second code", "program": "VASP 6.6.1, with our DFT code for the band gap and the permittivities, our DFT code for the energy of a higher spin against its closed shell, and pydefect 0.10.1 for the correction", "known_error": "This sort of defect wasn't checked systematically, but donors' levels deeper than 0.1 eV were 0.3 eV from measured ones on average, and anion vacancies' 0.5 eV. None of those checks against measurement had a state whose energy was counted from its closed shell's by a second code, as one is here."}, "notes": ["Charges from +2 to −2 were calculated, in a supercell of 88 atoms whose images lie 9.5 Å apart. There, at one mean-value k-point, away from Γ, VASP relaxed 17 defect structures with PBEsol, and then, with r²SCAN, the best at each charge that the defect held. A relaxation stops, often at its first step in the second functional, once it is predicted to gain under 4 meV more in the first or 8 meV in the second, and that gain is counted. One that runs out of steps may have up to 50 meV left. The size correction (after Kumagai and Oba) uses a static permittivity of 5.7 to 7.1 by axis.", "The remaining notes are on the crystal's structure and ground state.", "The gap in r²SCAN is typically 20 to 30% too narrow, by our tests."], "caution": "Some of these results are doubtful; see the notes after them.", "values": {"host_band_gap_eV": 7.19, "stable_charges": [2, 1, 0, -1, -2], "transition_levels": [{"charges": "+2/+1", "above_valence_band_eV": 0.51, "below_conduction_band_eV": 6.67}, {"charges": "+1/0", "above_valence_band_eV": 1.78, "below_conduction_band_eV": 5.4}, {"charges": "0/-1", "above_valence_band_eV": 3.18, "below_conduction_band_eV": 4.01}, {"charges": "-1/-2", "above_valence_band_eV": 3.78, "below_conduction_band_eV": 3.41}]}, "structure": {"cell": {"a": 6.91, "b": 7.656, "c": 9.4, "beta": 111.5}, "sites": [["Al", "8f", 0.1753, 0.0743, 0.4782], ["Si", "8f", 0.2386, 0.2533, 0.7953], ["O", "4e", 0, 0.6817, 0.25], ["O", "8f", 0.1078, 0.0901, 0.1055], ["O", "8f", 0.2144, 0.4209, 0.106], ["O", "8f", 0.2192, 0.2685, 0.366]], "relaxed_in": "r²SCAN", "starting_structure": "a calculated one from the Materials Project"}, "ground_state": {"method": "r²SCAN", "program": "our DFT code", "energy_above_hull_meV_per_atom": 8, "magnetic_order": "none"}, "notes_on_the_results": {"notes": ["VASP then ran HSE06 on five of the defect's structures and on the perfect cell, with the atoms held. Those are the states that were stable in r²SCAN or might become so, and the hybrid hasn't tested any other charge. The valence-band top is the perfect cell's highest level, moved by r²SCAN's step from its k-point to the true top, and the gap of 7.2 eV is HSE06's by our DFT code.", "As the Fermi level rises through the gap, the defect's charge goes from +2 to +1, then 0, then −1, then −2. (+2/+1) lies 0.51 eV above the valence-band top and 6.67 eV below the conduction-band bottom. (+1/0) lies 1.78 eV above the valence-band top and 5.40 eV below the conduction-band bottom. (0/−1) lies 3.18 eV above the valence-band top and 4.01 eV below the conduction-band bottom. (−1/−2) lies 3.78 eV above the valence-band top and 3.41 eV below the conduction-band bottom.", "At a charge of −2, it has 2 Si at 1.87 Å, 2 Al at 2.06 to 2.10 Å and 1 O at 2.26 Å. At a charge of −1, with one unpaired electron and 76% of the atoms' spin on one O, it has 2 Al at 1.93 Å and 2 O at 2.29 Å, and 2 O atoms have moved 0.7 Å away from it. At a charge of 0, it has 1 O at 1.57 Å and 1 Al at 1.86 Å. At a charge of +1, with one unpaired electron and 95% of the atoms' spin on two O, it has 1 O at 1.34 Å, and one Si atom has moved 0.8 Å away from it. At a charge of +2, with two unpaired electrons and 88% of the atoms' spin on two O, it has 1 O at 1.24 Å, and one Si atom has moved 1.1 Å away from it.", "Where a closed shell's last filled and first empty orbitals lay close in energy and were at least partly localised, our DFT code relaxed it in r²SCAN both without spin and as a triplet. For the charge of +2, where they lay 0.31 eV apart, the triplet was then relaxed in VASP too, and there it lies 0.44 eV lower than the closed shell, and so takes its place. Our DFT code then ran HSE06 on both spins, each held at its own structure in r²SCAN. The higher spin's energy is VASP's for the closed shell plus our DFT code's difference, and its atoms' spins are our DFT code's, by Hirshfeld's partition. In HSE06 the triplet at +2 is 0.92 eV lower than the closed shell, and takes its place. No state with opposed spins and no net moment was sought.", "At a charge of +2, HSE06 leaves a force of 1.7 eV/Å, net of any in the perfect cell, on an atom, so that state might gain up to some tenths of an eV by relaxing.", "Each charge's spin was chosen at a k-point that splits degenerate levels, and in PBEsol unless another came close there or a triplet was run as above, so a higher one may be the true one. Only its likeliest places were calculated, so a lower one may have been missed. Only the nearest neighbours are listed, so longer bonds may be left out.", "In the study in r²SCAN, the last hole at a charge of +2 is bound hardly more deeply, if at all, than one that traps itself in the perfect crystal, which gains 0.95 eV with its self-interaction avoided. So it may belong or pass to the host, and that charge may not be stable. HSE06 often makes so wide a gap too narrow, by a few tenths of an eV or, in the widest, by over 2 eV, so levels may lie further from one edge or both than is given, and one just inside the true gap may be missed."]}, "run_times": {"this_property": ["Our DFT code, r²SCAN single point (22 atoms, 45 k-points): 8 s on 4 vCPUs (AMD EPYC).", "Our DFT code, HSE06 single point (22 atoms, 30 k-points): 32 s on 16 vCPUs (AMD EPYC).", "Our DFT code, r²SCAN single point with band energies (22 atoms, 108 k-points, bands at 4 k-points): 6 s on 16 vCPUs (AMD EPYC).", "Our DFT code, r²SCAN DFPT Γ-point phonons, permittivity and Born charges with their ground state (22 atoms, 45 k-points, further k-points of its own for the field's response): 4 s on one H100 GPU.", "pydefect, finite-size charge corrections, 23 runs: 2 to 4 s each on 4 vCPUs, summing to 55 s.", "Our DFT code, r²SCAN relaxation of a supercell's atoms, to compare its spins, 2 runs (89 atoms, 1 k-point): 71 s (3 steps) and 5.3 min (spin-polarised, 11 steps) on 4 vCPUs (Intel Xeon).", "Our DFT code, HSE06 single point of a supercell, to compare its spins, 2 runs (89 atoms, 1 k-point): 91 s and 3.2 min (spin-polarised) on 4 vCPUs.", "Its runs, timed or not, include those on the perfect crystal, and the semilocal search for the defect's structures."]}}